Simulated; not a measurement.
{"material": "ZrTe", "space_group": "P-6m2 (187)", "method": "Plane-wave PAW DFT in our DFT code, on a perfect, fully ordered crystal, which may really be disordered, or stable only at another pressure or temperature. The main method, r²SCAN, relaxed it at 0 K within its space group, and searched its primitive cell for a lower electronic or magnetic state. Its Fermi surface is in r²SCAN, PBEsol, LAK (the meta-GGA of Lebeda, Aschebrock and Kümmel), HSE06 and r²SCAN with spin–orbit coupling, all from that structure and any moments, with no further search. Spin–orbit coupling is left out unless it's named. The interpolated bands were cut into sheets at a row of energies, for a thermal mean at 295 K, and Chambers's formula was summed over the electrons' semiclassical orbits on them, without magnetic breakdown. Except in any section on phonons, the scattering isn't calculated. Every state is assumed to have either the same mean free path λ or the same relaxation time, whose size then cancels from the weak-field Hall coefficient.", "definitions": "The Hall tensor R is that of E = (R B) × J, and is negative for electrons. Its mean is a third of its trace. The Hall density is 1/|eR|, from that mean, and counts the carriers only for a single round pocket. ρλ is the resistivity times an equal path, and its mean is that of the mean conductivity. The Hall mobility is the size of the mean R over the mean resistivity, so in an anisotropic metal it mixes directions. It's left out where the anisotropy is extreme, or puts it above the mobility for every choice of axes. The ballistic conductance is per area of the named plane. x lies along a, y in the plane of a and b, and z at right angles to both.", "tests": "Our tests, as shares of a Hall tensor's largest component (or of 0.5e-10 m³/C, if that is more), for assumed scattering: in the main method, finer meshes and sheets moved about 4,000 metals' tensors at 0 K by a median 0.3%, about one in 100 by over 10%, and the worst by 56%. Our own sum over the triangles stands in for the orbits where the usual sheets failed, where ρλ differs over tenfold between directions, or where the tensors at 0 and 295 K lie very far apart. In PBEsol, VASP with BoltzTraP2 repeated 131 cells of up to 8 atoms within a median 2.5% for equal paths and 5% for equal times, though a tenth were over about 20% off, and the worst 73%. The finer settings moved the mean transverse magnetoresistance at 100 T nm by a median 0.3% of itself and up to 20%, where it's over 0.001%. HSE06's k-mesh is twice as coarse as the others', and neither it nor the phonons' meshes were tested.", "lab_check": "Our Hall coefficients missed their lab check, which was fixed beforehand for equal paths. In 15 nonmagnetic compounds at room temperature, two of them silicides and none an aluminide, the main method's differed from the measured ones by a median 59%, with one sign wrong, and 5 of 14 elements' signs were wrong too. For equal times the compounds' differed by 57%, with no sign wrong. With the phonons' own scattering they differed by 39%, with no sign wrong, in the 14 that gave a value. Most of the measurements are of films or were read off figures, and three doubtful ones were left out. Other studies of three of our worst misses, which we looked for only afterwards, differ from those used by up to tenfold and lie nearer to ours, so these figures may overstate our errors up to twofold.", "series": ["The Te–Zr system: Hall coefficients"], "doubts": ["Some of these results are doubtful; see the notes after them."], "with_the_phonons'_scattering": {"method": "The linearised Boltzmann equation was solved at 295 K, at each functional's own 0 K lattice and without spin–orbit coupling, with harmonic phonons and their couplings from density-functional perturbation theory. It leaves out thermal expansion, anharmonicity, defects and all other scattering. The mean free path is ρλ over the resistivity, averaged over three axes.", "doubts": ["Some of these results are doubtful; see the notes after them."], "by_method": {"r²SCAN": {"Hall_coefficient_1e-10_m3_C": {"field along a": 356.0, "field along c": 161.0, "mean": 291.0}, "resistivity_uohm_cm": {"along a": 56.6, "along c": 25.4, "mean": 40.1}, "mean_free_path_nm": 37.5, "Hall_mobility_cm2_V_s": 720.0, "cell_lengths_A": [3.806, 3.806, 3.869]}, "PBEsol": {"Hall_coefficient_1e-10_m3_C": {"field along a": 878.0, "field along c": 163.0, "mean": 640.0}, "resistivity_uohm_cm": {"along a": 45.7, "along c": 29.2, "mean": 38.4}, "mean_free_path_nm": 54.4, "Hall_mobility_cm2_V_s": 1700.0, "cell_lengths_A": [3.738, 3.738, 3.853]}, "RPBE": {"Hall_coefficient_1e-10_m3_C": {"field along a": 635.0, "field along c": 134.0, "mean": 468.0}, "resistivity_uohm_cm": {"along a": 55.7, "along c": 32.2, "mean": 44.8}, "mean_free_path_nm": 40.3, "Hall_mobility_cm2_V_s": 1000.0, "cell_lengths_A": [3.825, 3.825, 3.91]}}, "the_resistivity's_lab_check": "This method missed its lab check. At room temperature the main method differed from the measured phonon-limited resistivities of 10 compounds by a factor of 1.6 on average (7 too low). Studies of one compound can differ by 70%. It differed from 16 less certain values, most of which include defects' resistance, by a factor of 1.9 on average (15 too low).", "notes_on_the_results": {"doubts": ["In PBEsol and RPBE the resistivity hadn't converged with the scattering's mesh."]}}, "Hall_coefficient_at_295_K_for_assumed_scattering_1e-10_m3_C": {"r²SCAN": {"equal_mean_free_paths": {"field along a": 156.0, "field along c": -2.28, "mean": 103.0}, "equal_relaxation_times": {"field along a": 438.0, "field along c": 194.0, "mean": 357.0}}, "PBEsol": {"equal_mean_free_paths": {"field along a": 219.0, "field along c": 5.27, "mean": 148.0}, "equal_relaxation_times": {"field along a": 560.0, "field along c": 200.0, "mean": 440.0}}, "LAK": {"equal_mean_free_paths": {"field along a": 153.0, "field along c": 0.026, "mean": 102.0}, "equal_relaxation_times": {"field along a": 437.0, "field along c": 202.0, "mean": 359.0}}, "HSE06": {"equal_mean_free_paths": {"field along a": 126.0, "field along c": 2.15, "mean": 84.8}, "equal_relaxation_times": {"field along a": 384.0, "field along c": 212.0, "mean": 327.0}}, "r²SCAN with spin–orbit coupling": {"equal_mean_free_paths": {"field along a": 191.0, "field along c": 0.923, "mean": 128.0}, "equal_relaxation_times": {"field along a": 473.0, "field along c": 238.0, "mean": 395.0}}}, "its_mean_for_equal_paths": {"sign": "All 5 methods with a value have it positive, though they share that assumption.", "range_across_methods_1e-10_m3_C": 63.2, "as_percent_of_their_mean_size": 56.0}, "from_that_mean": {"r²SCAN": {"sign": "as of holes", "Hall_density_1e22_per_cm3": 0.0604, "Hall_density_per_atom": 0.0147, "Hall_mobility_for_each_nm_of_path_cm2_V_s": 6.61}, "PBEsol": {"sign": "as of holes", "Hall_density_1e22_per_cm3": 0.0422, "Hall_density_per_atom": 0.0102, "Hall_mobility_for_each_nm_of_path_cm2_V_s": 8.85}, "LAK": {"sign": "as of holes", "Hall_density_1e22_per_cm3": 0.0611, "Hall_density_per_atom": 0.0148, "Hall_mobility_for_each_nm_of_path_cm2_V_s": 6.48}, "HSE06": {"sign": "as of holes", "Hall_density_1e22_per_cm3": 0.0736, "Hall_density_per_atom": 0.0179, "Hall_mobility_for_each_nm_of_path_cm2_V_s": 5.2}, "r²SCAN with spin–orbit coupling": {"sign": "as of holes", "Hall_density_1e22_per_cm3": 0.0489, "Hall_density_per_atom": 0.0119, "Hall_mobility_for_each_nm_of_path_cm2_V_s": 7.21}}, "by_band_in_r²SCAN_for_equal_paths": {"about": "The bands near the Fermi level, upwards in energy, but for those with next to no part. Two that a screw axis sticks together on a face of the zone count as one.", "bands": [{"percent_of_the_conductivity": 65.6, "part_of_the_mean_Hall_coefficient_1e-10_m3_C": 160.0}, {"percent_of_the_conductivity": 34.4, "part_of_the_mean_Hall_coefficient_1e-10_m3_C": -57.0}, {"percent_of_the_conductivity": 0.0, "part_of_the_mean_Hall_coefficient_1e-10_m3_C": -0.01}]}, "magnetoresistance": {"about": "The rise of the resistivity in a field, in % and to no finer than 0.001, for equal paths. It depends only on the field times the path. A mean is over fields and currents along x, y and z. These values have no lab check.", "transverse_mean": {"r²SCAN": {"100 T nm": 2.8, "1000 T nm": 130.0}, "PBEsol": {"100 T nm": 4.0, "1000 T nm": 150.0}, "LAK": {"100 T nm": 2.8, "1000 T nm": 130.0}, "HSE06": {"100 T nm": 2.1, "1000 T nm": 120.0}, "r²SCAN with spin–orbit coupling": {"100 T nm": 3.0, "1000 T nm": 130.0}}, "longitudinal_mean": {"r²SCAN": {"100 T nm": 0.61, "1000 T nm": 6.5}, "PBEsol": {"100 T nm": 1.1, "1000 T nm": 10.0}, "LAK": {"100 T nm": 0.57, "1000 T nm": 6.1}, "HSE06": {"100 T nm": 0.25, "1000 T nm": 3.0}, "r²SCAN with spin–orbit coupling": {"100 T nm": 0.73, "1000 T nm": 7.5}}, "in_r²SCAN_at_100_T_nm": {"field along x": {"current along x": 0.88, "current along y": 2.7, "current along z": 3.5}, "field along y": {"current along x": 2.7, "current along y": 0.92, "current along z": 3.5}, "field along z": {"current along x": 2.2, "current along y": 2.2, "current along z": 0.022}}}, "Fermi_surface": {"r²SCAN": {"rho_lambda_1e-16_ohm_m2": {"along a": 177.0, "along c": 127.0, "mean": 156.0}, "mean_speed_1e5_m_s": 3.39, "ballistic_conductance_1e15_S_m2": {"(0001)": 0.0499, "(10-10)": 0.0424, "(11-20)": 0.0428, "(10-11)": 0.0505}}, "PBEsol": {"rho_lambda_1e-16_ohm_m2": {"along a": 177.0, "along c": 150.0, "mean": 167.0}, "mean_speed_1e5_m_s": 3.08, "ballistic_conductance_1e15_S_m2": {"(0001)": 0.0444, "(10-10)": 0.0419, "(11-20)": 0.0421, "(10-11)": 0.0466}}, "LAK": {"rho_lambda_1e-16_ohm_m2": {"along a": 180.0, "along c": 126.0, "mean": 158.0}, "mean_speed_1e5_m_s": 3.51, "ballistic_conductance_1e15_S_m2": {"(0001)": 0.05, "(10-10)": 0.0416, "(11-20)": 0.0419, "(10-11)": 0.0502}}, "HSE06": {"rho_lambda_1e-16_ohm_m2": {"along a": 187.0, "along c": 130.0, "mean": 163.0}, "mean_speed_1e5_m_s": 4.11, "ballistic_conductance_1e15_S_m2": {"(0001)": 0.0484, "(10-10)": 0.0397, "(11-20)": 0.0401, "(10-11)": 0.0486}}, "r²SCAN with spin–orbit coupling": {"rho_lambda_1e-16_ohm_m2": {"along a": 208.0, "along c": 137.0, "mean": 177.0}, "mean_speed_1e5_m_s": 3.28, "ballistic_conductance_1e15_S_m2": {"(0001)": 0.046, "(10-10)": 0.0364, "(11-20)": 0.0367, "(10-11)": 0.0449}}}, "at_0_K": {"Hall_coefficient_1e-10_m3_C": {"r²SCAN": {"equal_mean_free_paths": {"field along a": 166.0, "field along c": -46.1, "mean": 95.1}, "equal_relaxation_times": {"field along a": 490.0, "field along c": 227.0, "mean": 402.0}}, "PBEsol": {"equal_mean_free_paths": {"field along a": 289.0, "field along c": -58.1, "mean": 174.0}, "equal_relaxation_times": {"field along a": 736.0, "field along c": 253.0, "mean": 575.0}}, "LAK": {"equal_mean_free_paths": {"field along a": 157.0, "field along c": -45.0, "mean": 89.7}, "equal_relaxation_times": {"field along a": 483.0, "field along c": 236.0, "mean": 401.0}}, "HSE06": {"equal_mean_free_paths": {"field along a": 124.0, "field along c": -23.2, "mean": 75.0}, "equal_relaxation_times": {"field along a": 409.0, "field along c": 237.0, "mean": 352.0}}, "r²SCAN with spin–orbit coupling": {"equal_mean_free_paths": {"field along a": 197.0, "field along c": -61.8, "mean": 111.0}, "equal_relaxation_times": {"field along a": 586.0, "field along c": 301.0, "mean": 491.0}}}, "largest_change_of_a_component_with_finer_meshes_and_sheets_in_r²SCAN": {"equal_mean_free_paths": {"1e-10_m3_C": 0.72, "percent_of_the_largest_component": 0.4}, "equal_relaxation_times": {"1e-10_m3_C": 1.1, "percent_of_the_largest_component": 0.2}}}, "copper_calculated_likewise": {"Hall_coefficient_at_295_K_1e-10_m3_C": {"with_the_phonons'_scattering": {"r²SCAN": -0.399, "PBEsol": -0.389, "RPBE": -0.477}, "equal_mean_free_paths": {"r²SCAN": -0.357, "PBEsol": -0.358, "LAK": -0.35, "HSE06": -0.375}, "equal_relaxation_times": {"r²SCAN": -0.452, "PBEsol": -0.453, "LAK": -0.444, "HSE06": -0.472}}, "transverse_magnetoresistance_at_100_T_nm_percent": {"r²SCAN": 0.027, "PBEsol": 0.027, "LAK": 0.027, "HSE06": 0.028}}, "structure_in_r²SCAN": {"conventional_cell": {"lengths_A": [3.8061, 3.8061, 3.869], "angles_deg": [90.0, 90.0, 120.0]}, "primitive_vectors_A": [[3.8061, 0.0, 0.0], [-1.9031, 3.2962, 0.0], [0.0, 0.0, 3.869]], "fractional_sites": [["Zr", 0.0, 0.0, 0.0], ["Te", 0.3333, 0.6667, 0.5]]}, "notes_on_the_results": {"doubts": ["In r²SCAN, PBEsol, LAK, HSE06 and r²SCAN with spin–orbit coupling its Fermi surface is small, so a slight shift of its bands or slight doping could change these values greatly.", "For a field along at least one axis, the Hall coefficient's sign depends on the scattering."]}, "run_times": ["r²SCAN relaxation of the crystal, with a search for lower electronic states, in our DFT code (2 atoms): 31 s on 32 vCPUs (Intel Xeon).", "r²SCAN Fermi sheets at 295 K, with their orbits in a magnetic field, in our DFT code (2 atoms): 38 s on 16 vCPUs (Intel Xeon).", "r²SCAN Fermi sheets at 0 K, with their orbits in a magnetic field, in our DFT code, 2 runs (2 atoms): 10 to 14 s each on 16 vCPUs (AMD EPYC, Intel Xeon).", "PBEsol Fermi sheets at 295 K, with their orbits in a magnetic field, in our DFT code (2 atoms): 80 s on 16 vCPUs (Intel Xeon).", "PBEsol Fermi sheets at 0 K, with their orbits in a magnetic field, in our DFT code (2 atoms): 11 s on 16 vCPUs (Intel Xeon).", "LAK Fermi sheets at 295 K, with their orbits in a magnetic field, in our DFT code (2 atoms): 40 s on 16 vCPUs (Intel Xeon).", "LAK Fermi sheets at 0 K, with their orbits in a magnetic field, in our DFT code (2 atoms): 17 s on 16 vCPUs (Intel Xeon).", "HSE06 Fermi sheets at 295 K, with their orbits in a magnetic field, in our DFT code (2 atoms): 32 s on 16 vCPUs (AMD EPYC).", "HSE06 Fermi sheets at 0 K, with their orbits in a magnetic field, in our DFT code (2 atoms): 13 s on 16 vCPUs (AMD EPYC).", "r²SCAN with spin–orbit coupling Fermi sheets at 295 K, with their orbits in a magnetic field, in our DFT code (2 atoms): 63 s on 16 vCPUs (AMD EPYC).", "r²SCAN with spin–orbit coupling Fermi sheets at 0 K, with their orbits in a magnetic field, in our DFT code (2 atoms): 21 s on 16 vCPUs (AMD EPYC 9755).", "r²SCAN phonons and their Hall coefficient, in our DFT code (2 atoms): 554 s on 32 vCPUs (Intel Xeon).", "PBEsol relaxation of the crystal, with a search for lower electronic states, in our DFT code (2 atoms): 26 s on 32 vCPUs (Intel Xeon).", "PBEsol phonons and their Hall coefficient, in our DFT code (2 atoms): 1,457 s on 32 vCPUs (Intel Xeon).", "RPBE relaxation of the crystal, with a search for lower electronic states, in our DFT code (2 atoms): 33 s on 32 vCPUs (AMD EPYC 9755).", "RPBE phonons and their Hall coefficient, in our DFT code (2 atoms): 791 s on 32 vCPUs (Intel Xeon)."]}